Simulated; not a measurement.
{"material": "perovskite GdScO₃, as a (001) film at +2% biaxial strain", "wanted": "its permittivity, soft modes and gap, as a capacitor's dielectric", "series": ["perovskite AScO₃, as a (001) film at +2% biaxial strain: A changes", "perovskite GdScO₃, as a (001) film under biaxial strain: the strain changes", "perovskite GdScO₃, as a (hkl) film at +2% biaxial strain: the film's plane changes"], "method": "Plane-wave PAW DFT in VASP 6.6.1 (a patched build, r10), at 0 K and without spin, in a neutral periodic cell, Gd₄Sc₄O₁₂. It has a cutoff of 600 eV, mostly the GW potentials, a correction for Pulay stress, and 16 k-points, moved a quarter of a step off Γ. The 4f shell of Gd is held in the core. The learned potential PET-MAD searched for distortions from 34 shaken starts, in 2 orientations, and PBEsol relaxed its lowest 2 minima and went on from the lowest. Each functional relaxed the atoms and the lattice itself, and went on downhill wherever a vibration at Γ was unstable, alone or with a strain, whose stiffness was taken from the learned potential. So only distortions with this cell's period were tried. The film is a bulk cell with no surfaces, which can stretch and shear out of its plane. Its strain is counted from the stress-free cell's lattice in the same functional, made cubic at its own volume, and is positive in tension. Force constants are by central differences: along all 57 directions in PBEsol, and along the soft and polar ones (10 in r²SCAN+rVV10 and 10 in the LDA) in the others, with PBEsol's between the rest. Optical permittivities and Born charges are by perturbation theory, which VASP doesn't have for meta-GGAs. So each permittivity that is labelled r²SCAN+rVV10 has that functional's structure and forces, but PBEsol's optical part and Born charges on that structure. For fields of 1 MV/cm, the atoms are relaxed at fixed strain under the field's forces on their zero-field Born charges, with the symmetry that the field leaves. Gaps are on a finer mesh through Γ. A hybrid's is for the r²SCAN+rVV10 structure, as PBEsol's gap there plus the hybrid's change from it on a coarse mesh. The dielectric-dependent hybrid is PBE0 with its share of exact exchange set to 1 over PBEsol's mean optical permittivity there.", "definitions": "Permittivities are relative and at fixed strain, for one domain with classical ions at 0 K, and have no part from moving walls, hopping defects or carriers. a, b and c are the conventional axes of the ideal perovskite structure, as this cell deforms them. Where it shears them, values along a, b and c are along the three perpendicular directions that lie nearest to them. A mean is a third of the trace. A numerical range is for every force constant being 0.1 eV/Å² stiffer or softer, and a permittivity is given as over a value where a direction that carries a dipole is too flat to resolve. The permittivity between two fields is the change in electric displacement over the change in field, each applied to the relaxed cell. An axis's soft mode is the lowest transverse vibration that gives at least a tenth of the ions' permittivity along it, or else the one that gives most. Where several give about a tenth, a slight change in the forces can change which that is. Even with no strain, a film's plane can split equal vibrations, and so their share. A negative frequency is an imaginary one. A polar distortion is one that allows a polarisation which the ions on their ideal sites wouldn't, and may be only a dopant's off-centring. Shifts are from the nearest ideal sites, less the anions' mean shift. Their polarisation has no part from the electrons, and includes that of the atoms that move around a dopant or vacancy, which isn't ferroelectricity. Space groups hold within 0.012 Å, and coordinations are Hoppe's effective ones. A cell's framework is the bonds of the cations on Sc's sites, up to 1.3 times each one's mean length. The cell counts as its phase while it keeps most of the ideal framework's bonds, gains few others, and keeps roughly its shape, so it may be tilted, distorted, or rebuilt around a dopant.", "known_errors": ["Against measurements, where the first method is judged by marks that were set beforehand. In these checks alone, a cell with any polar distortion counts as having a 1/ε of 0, since none of the measured crystals is ferroelectric.", "1/ε of zirconates, hafnates, scandates and like perovskites at room temperature, in r²SCAN+rVV10, PBEsol and the LDA: 22 values are off by a mean 10%, 13% and 11%, or with signs −2.5%, −8% and −2.3% (mark 20%). That passes.", "1/ε between undoped oxides or their axes, in r²SCAN+rVV10, PBEsol and the LDA: 20 changes are off by 23%, 24% and 26% of their mean size (mark 50%); the sign is right in 20, 20 and 20 of 20 (mark 80%). That passes. Scored again afterwards, with each polar cell's own permittivity: 20 changes are off by 24%, 26% and 26% of their mean size; the sign is right in 20, 19 and 20 of 20.", "Anatase's soft mode under strain, with no measurement on strained rutile, in r²SCAN+rVV10, PBEsol and the LDA: 3 changes are off by 113%, 121% and 62% of their mean size (mark 50%); the sign is right in 3, 3 and 3 of 3 (mark 100%). That misses.", "The permittivity in a field has no check against measurements for such oxides.", "Undoped oxides' soft modes at room temperature, in r²SCAN+rVV10, PBEsol and the LDA: 11 values are off by a mean 17%, 27% and 15%, or with signs −14%, −27% and −9% (mark 15%). That misses.", "Lattice constants from rutile to RuO₂, IrO₂ and SnO₂, in r²SCAN+rVV10, PBEsol and the LDA: 6 changes are off by 10%, 17% and 16% of their mean size (mark 20%); the sign is right in 6, 6 and 6 of 6 (mark 100%). That passes.", "Undoped oxides' lattice constants at room temperature, in r²SCAN+rVV10, PBEsol and the LDA: 12 values are off by a mean 0.2%, 0.3% and 1.2%, or with signs −0.2%, −0.3% and −1.2% (mark 0.5%). That passes.", "Undoped oxides' optical permittivity, which for the first method is PBEsol's on its structure, in r²SCAN+rVV10, PBEsol and the LDA: 7 values are off by a mean 15%, 16% and 15%, or with signs 15%, 16% and 15% (mark 10%). That misses.", "Undoped oxides' gaps, mostly optical ones, in HSE06, the dielectric-dependent hybrid, r²SCAN+rVV10, PBEsol and the LDA: 18 values are off by a mean 8%, 6%, 29%, 42% and 40%, or with signs −2.6%, 3.0%, −29%, −42% and −40% (mark 10%); 11 changes are off by 38%, 20%, 38%, 48% and 43% of their mean size (mark 50%); the sign is right in 10, 11, 10, 9 and 10 of 11 (mark 80%). That passes.", "A ferroelectric cell's permittivity is that of one frozen domain. So a dopant or strain that makes it more polar can lower it here, and yet raise it at room temperature, by bringing the Curie point nearer. No such permittivity has a check against measurements.", "A finer k-mesh moved a soft mode's force constant by up to 0.1 eV/Å² in rutile, anatase and SrTiO₃, which is about 3% of a permittivity of 100, and 30% of one of 1,000. Equivalent axes can differ by as much. Four cases were repeated whole on finer meshes, which moved their gaps by under 1%.", "In the first 63 repeats in Quantum ESPRESSO, with other potentials, PBEsol's 1/ε differed by a median 3%. Soft crystals differed more: KTaO₃'s permittivity was about 330 here and 2,500 there, and BaO's 109 and 75.", "The learned potential slightly favours polar forms. Of the first 135 cells that were searched again from another seed, two ended lower, by 1 and 4 meV per formula unit. "], "static_permittivity_normal_to_the_film": {"r²SCAN+rVV10": 21.8, "PBEsol": 22.4, "LDA": 21.2}, "static_permittivity_along_a_b_c": {"r²SCAN+rVV10": [27.5, 31.5, 21.7], "PBEsol": [28.9, 32.7, 22.3], "LDA": [26.8, 29.8, 21.1]}, "mean_static_permittivity": {"r²SCAN+rVV10": 26.9, "PBEsol": 28.0, "LDA": 25.9}, "principal_static_permittivities": {"r²SCAN+rVV10": [21.2, 27.9, 31.5], "PBEsol": [21.9, 29.3, 32.7], "LDA": [20.7, 27.2, 29.8]}, "optical_permittivity_along_a_b_c": {"PBEsol on the r²SCAN+rVV10 structure": [4.91, 4.67, 4.92], "PBEsol": [4.91, 4.66, 4.92], "LDA": [4.93, 4.68, 4.94]}, "normal to the film": {"static_permittivity's_numerical_range": {"r²SCAN+rVV10": [21.5, 22.0], "PBEsol": [22.2, 22.7], "LDA": [21.0, 21.5]}, "permittivity_between_fields_of_±1_MV_per_cm": {"r²SCAN+rVV10": 21.8, "PBEsol": 22.4, "LDA": 21.2}, "polarisation_gained_in_each_field_uC_per_cm2": {"r²SCAN+rVV10": [1.85, 1.85], "PBEsol": [1.9, 1.9], "LDA": [1.79, 1.79]}, "energy_stored_in_each_field_J_per_cm3": {"r²SCAN+rVV10": [0.93, 0.93], "PBEsol": [0.94, 0.94], "LDA": [0.89, 0.89]}}, "soft_mode_along_a_b_c_per_cm": {"r²SCAN+rVV10": [95, 120, 168], "PBEsol": [93, 120, 166], "LDA": [172, 129, 172]}, "its_share_of_the_ions'_permittivity": {"r²SCAN+rVV10": [0.11, 0.52, 0.2], "PBEsol": [0.1, 0.5, 0.18], "LDA": [0.31, 0.49, 0.2]}, "the_cell's_lowest_and_highest_optical_vibration_per_cm": {"PBEsol": [79, 647]}, "gap_eV": {"r²SCAN+rVV10": 5.02, "PBEsol": 4.47, "LDA": 4.47, "HSE06": 6.29, "dielectric-dependent hybrid": 6.6}, "dielectric-dependent_hybrid's_share_of_exact_exchange": 0.207, "space_group": {"r²SCAN+rVV10": "P2_1/m", "PBEsol": "P2_1/m", "LDA": "P2_1/m"}, "a_b_c_A": {"r²SCAN+rVV10": [4.028, 4.028, 3.892], "PBEsol": [4.018, 4.018, 3.88], "LDA": [3.982, 3.982, 3.849]}, "angles_deg": {"r²SCAN+rVV10": [90.0, 87.0, 90.0], "PBEsol": [90.0, 87.0, 90.0], "LDA": [90.0, 86.9, 90.0]}, "volume_per_formula_unit_A3": {"r²SCAN+rVV10": 63.06, "PBEsol": 62.56, "LDA": 60.94}, "mean_polar_shift_of_Sc_along_a_b_c_A": {"r²SCAN+rVV10": [0.0, 0.0, 0.0], "PBEsol": [0.0, 0.0, 0.0], "LDA": [0.0, 0.0, 0.0]}, "mean_angle_at_the_anions_that_join_octahedra_deg": {"r²SCAN+rVV10": 141.0, "PBEsol": 140.8, "LDA": 141.0}, "as_a_film": {"normal_along_a_b_c": [-0.03, 0.0, 1.0], "mean_stress_in_the_plane_GPa": {"r²SCAN+rVV10": 5.6, "PBEsol": 5.3, "LDA": 5.8}, "energy_over_the_stress-free_cell_meV_per_formula_unit": {"r²SCAN+rVV10": 43.2, "PBEsol": 40.3, "LDA": 44.5}}, "what_explains_them_in_r²SCAN+rVV10": {"by_element": {"Gd": {"mean_bond_A": 2.363, "shortest_bond_A": 2.254, "coordination": 5.9, "largest_shift_A": 0.37, "mean_PBEsol_born_charge_along_a_b_c_e": [4.05, 3.48, 4.04]}, "Sc": {"mean_bond_A": 2.11, "shortest_bond_A": 2.059, "coordination": 6.0, "largest_shift_A": 0.0, "mean_PBEsol_born_charge_along_a_b_c_e": [4.01, 3.92, 4.17]}, "O": {"largest_shift_A": 0.75, "mean_PBEsol_born_charge_along_a_b_c_e": [-2.69, -2.47, -2.74]}}, "framework's_bonds": {"ideal": 24, "lost": 0, "new": 0}, "valence_edge": {"over_the_mean_potential_at_the_oxygen_cores_eV": 121.49, "elements'_shares": {"O": 0.95}}, "conduction_edge": {"over_the_mean_potential_at_the_oxygen_cores_eV": 126.51, "elements'_shares": {"Sc": 0.78, "Gd": 0.16, "O": 0.06}}}, "changes": {"from": "perovskite GdScO₃, as a (001) film at 0% biaxial strain", "1000 over the static permittivity normal to the film": {"r²SCAN+rVV10": 3.1, "PBEsol": 3.6, "LDA": 3.8, "methods_agree_on_the_sign": "yes"}, "1000 over the mean static permittivity": {"r²SCAN+rVV10": -3.7, "PBEsol": -3.3, "LDA": -3.2, "methods_agree_on_the_sign": "yes"}, "the permittivity between fields of ±1 MV/cm normal to the film": {"r²SCAN+rVV10": -1.5, "PBEsol": -2.0, "LDA": -1.8, "methods_agree_on_the_sign": "yes"}, "the gap, in eV": {"r²SCAN+rVV10": -0.03, "PBEsol": -0.01, "LDA": -0.01, "HSE06": -0.04, "dielectric-dependent hybrid": -0.03, "methods_agree_on_the_sign": "too close to tell"}}, "r²SCAN+rVV10_structure": {"cell_A": [[4.229, 0.0, 3.887], [-3.827, 0.0, 3.887], [0.0, -8.056, 0.0]], "fractional_positions": {"Gd": "0.9392 0.9753 0.5000; 0.0608 0.0247 0.0000; 0.4394 0.5158 0.5000; 0.5606 0.4842 0.0000", "Sc": "0.0000 0.5000 0.7500; 0.0000 0.5000 0.2500; 0.5000 0.0000 0.7500; 0.5000 0.0000 0.2500", "O": "0.0500 0.3757 0.5000; 0.9500 0.6243 0.0000; 0.3037 0.3060 0.8147; 0.5535 0.1236 0.5000; 0.3037 0.3060 0.1853; 0.4465 0.8764 0.0000; 0.1959 0.8071 0.6823; 0.1959 0.8071 0.3177; 0.8041 0.1929 0.8177; 0.6963 0.6940 0.6853; 0.8041 0.1929 0.1823; 0.6963 0.6940 0.3147"}}, "run_times": ["a search with the learned potential PET-MAD, 2 runs (20 atoms): 92 to 101 s each on 16 vCPUs (AMD EPYC, Intel Xeon).", "PBEsol relaxation in VASP, 5 runs (20 atoms): 79 to 348 s each on 16 vCPUs (AMD EPYC, Intel Xeon).", "PBEsol forces on displaced atoms in VASP, 5 runs (20 atoms): 484 to 854 s each on 16 vCPUs (AMD EPYC, Intel Xeon).", "r²SCAN+rVV10 relaxation in VASP, 2 runs (20 atoms): 578 to 675 s each on 16 vCPUs (AMD EPYC).", "PBEsol permittivity and Born charges by perturbation theory in VASP, 3 runs (20 atoms): 461 to 1,264 s each on 16 vCPUs (AMD EPYC, Intel Xeon).", "r²SCAN+rVV10 forces on displaced atoms in VASP, 5 runs (20 atoms): 644 to 942 s each on 16 vCPUs (AMD EPYC, Intel Xeon).", "r²SCAN+rVV10 relaxation under constant forces in VASP (20 atoms): 853 s on 16 vCPUs (Intel Xeon).", "r²SCAN+rVV10 levels on a fine mesh in VASP (20 atoms): 330 s on 16 vCPUs (AMD EPYC).", "PBEsol relaxation under constant forces in VASP (20 atoms): 130 s on 16 vCPUs (Intel Xeon).", "PBEsol levels on a fine mesh in VASP, 3 runs (20 atoms): 118 to 170 s each on 16 vCPUs (Intel Xeon).", "LDA relaxation in VASP, 2 runs (20 atoms): 166 to 185 s each on 16 vCPUs (AMD EPYC).", "LDA forces on displaced atoms in VASP, 2 runs (20 atoms): 443 to 653 s each on 16 vCPUs (AMD EPYC).", "LDA permittivity and Born charges by perturbation theory in VASP (20 atoms): 591 s on 16 vCPUs (Intel Xeon).", "LDA relaxation under constant forces in VASP (20 atoms): 124 s on 16 vCPUs (AMD EPYC).", "LDA levels on a fine mesh in VASP (20 atoms): 235 s on 16 vCPUs (AMD EPYC).", "HSE06 single point in VASP, 2 runs (20 atoms): 425 to 501 s each on 32 vCPUs (AMD EPYC).", "dielectric-dependent hybrid single point in VASP (20 atoms): 356 s on 32 vCPUs (AMD EPYC)."]}